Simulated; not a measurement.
{"formula": "NiPt2O6", "space_group": "P-31m", "property": "surface energy and work function", "of": {"face": "(1 0 -1 0)", "termination": "half a plane of NiO2, with PtO2 at 1.51 Å beneath it as cut"}, "method": {"name": "r²SCAN on a slab", "program": "dft", "known_error": "In our r²SCAN tests on four faces of Fe and Ni, work functions were 0.25 to 1.0 eV too low, and Fe's mean surface energy matched measurement; other magnets' are untested."}, "notes": ["The slab was started in the crystal's magnetic order, and no other was tried at the face.", "The surface stress is rough: in our test on one face of a metal, it went from 0.8 to 1.9 N/m with the mesh and the thickness.", "The moments are sizes, for each element's outermost atoms, however deep those lie. Each is within a sphere whose radius is about 0.4 of its atom's shortest bond, so a change in that bond at the face changes the value by that alone.", "The cut leaves half of one plane on each side, and a face that ends in a whole plane can have very different values.", "The cut breaks 9.4 Ni–O (2.04 Å) and 9.4 Pt–O (1.98 Å) bonds per nm², for the two new faces together.", "The slab's atoms weren't shaken in DFT, so any distortion that orders the orbitals at the face may have been missed. In our tests with a U on six faces whose ions have a choice of orbitals, shaking lowered two surface energies, by 12 and 23%.", "The slab is bare and stoichiometric. A learned potential (PET-OMat) chose its cut and starting positions, from which r²SCAN relaxed it. A reconstruction may have been missed, and no other thickness was tried.", "The values leave out spin–orbit coupling.", "The remaining notes are on the crystal's structure and ground state.", "Without a U, r²SCAN can turn an insulating oxide or halide with moments into a metal.", "r²SCAN can give a metal moments that are too large, or that the real one lacks, and can choose the wrong order."], "caution": "Some of these results are doubtful; see the notes after them.", "values": {"surface_energy_J_per_m2": 1.63, "work_function_eV": 6.26, "tensile_surface_stress_averaged_over_directions_N_per_m": -0.5, "outer_atoms_move_out_from_slab_middle_A": {"O": -0.13, "Ni": -0.45}, "moment_within_spheres_of_topmost_atoms_μB": {"Ni": 1.04}, "their_moment_within_spheres_in_the_crystal_μB": {"Ni": 1.75}}, "structure": {"cell": {"a": 5.123, "c": 4.172}, "sites": [["Ni", "1a", 0, 0, 0], ["Pt", "2d", "1/3", "2/3", 0.5], ["O", "6k", 0.3435, 0, 0.2492]], "relaxed_in": "r²SCAN", "starting_structure": "a calculated one from the Alexandria database", "slab": {"atoms": 54, "thickness_A": 13.3, "surface_cell": {"a": 4.17, "b": 10.25, "gamma": 90.0}}}, "ground_state": {"method": "r²SCAN", "program": "dft", "energy_above_hull_meV_per_atom": 114, "magnetic_order": "ferromagnetic"}, "notes_on_the_results": {"notes": ["In r²SCAN+U (U = 2.4 eV on Ni) the crystal is a metal. Here it's relaxed and cut without the U, which our slabs keep only for closed shells, or for magnets with a clear gap. The slab's d or f electrons may still have settled in other orbitals than the crystal's, which isn't checked directly.", "The remaining notes are on the crystal's structure and ground state.", "The Ni ions lie on a symmetry axis and, by a rough count from the net moment, may have their d level partly filled. Uniform strains that split it led to no clearly lower state, but no run started from a Jahn–Teller distortion that alternates from ion to ion. So r²SCAN could have missed a gap that needs such a distortion, or an order of the orbitals or charges."]}, "run_times": {"this_property": ["The learned potential PET-OMat, first guess at the structure, which DFT may not use (9 atoms): 10 s on 4 vCPUs (AMD EPYC).", "The learned potential PET-OMat, screening and relaxations of candidate slabs, 3 runs (at most 96 atoms): from 70 s (1 face) to 3.5 min (12 faces) on 16 vCPUs (Intel Xeon), summing to 6.0 min.", "r²SCAN relaxation in a fixed cell, 4 runs (spin-polarised, cell with vacuum): from 35 s (27 atoms, 64 k-points, 5 steps) to 3.4 min (54 atoms, 36 k-points, 8 steps) on 16 vCPUs (AMD EPYC), summing to 7.8 min.", "r²SCAN single point, 8 runs (spin-polarised): from 16 s (9 atoms, 1,936 k-points) to 3.8 min (54 atoms, 78 k-points, cell with vacuum) on 16 vCPUs (AMD EPYC), summing to 12 min.", "Together these used 6.9 vCPU-hours.", "These runs were for 4 cuts of its faces together."]}}